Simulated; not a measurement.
{"formula": "LaNiPdSbAs", "space_group": "P4/nmm", "property": "orbital make-up of the electronic states", "method": {"name": "r²SCAN, with Löwdin's projections of the states", "program": "our DFT code", "known_error": "In our tests on 61 crystals, our DFT code and VASP agreed within 0.05 eV on a centre and 1 point on a share nine times in ten, but another choice of orbitals often changes a share by 10 to 60% of itself, and typically moves a centre by 0.1 eV, or by 0.3 for an early metal's d and 0.7 for a metal's p."}, "notes": ["Our DFT code projects the states on free atoms' orbitals, made orthogonal by Löwdin's method, and our own script averages over energy, so counts and shares are approximate.", "A shell's centre is the mean energy of the middle 80% of its filled states, over all its element's atoms, and its marks are the means around their 10% and 90% points. Its count includes its share of the bonds, so a formally empty shell has one too.", "Energies are from the Fermi level, and states are counted down to −12 eV, or −17 for La 5d, Sb 5s, Sb 5p, As 4s and As 4p. A shell may have gaps between its marks, so its centre is a mean and needn't be a level. Weight in a distant band can pull a mark far out, and the centre too.", "Densities of states are of both spins, and are converged to about 5%, except beside narrow peaks and in dips. Those at the Fermi level are averaged over about 0.1 eV, so beside a steep edge they take in its tail.", "The rest of the states lies in shells that aren't named, such as most elements' outer s, or in no orbital, as between the atoms. Most metals' empty p shells aren't projected on, so their neighbours' counts and shares take in part of that weight.", "The d shell of La is wide enough to take in part of the neighbours' states, so its weight in the filled states and at the Fermi level can be too high.", "The f shell of La is empty in the free atom, so its count is mixed in from other states, and its weight in the filled states and at the Fermi level depends much on the projection.", "These states are calculated without spin–orbit coupling, which would split Sb 5p."], "structure": {"origin_choice": 2, "cell": {"a": 4.476, "c": 9.907}, "sites": [["La", "2c", 0.25, 0.25, 0.2689], ["Ni", "2c", 0.25, 0.25, 0.5945], ["Pd", "2a", 0.75, 0.25, 0], ["Sb", "2c", 0.25, 0.25, 0.8514], ["As", "2b", 0.75, 0.25, 0.5]], "relaxed_in": "r²SCAN", "starting_structure": "a calculated one from the Open Quantum Materials Database"}, "values": {"filled_shells": {"La 5d": {"electrons_per_atom": 2.2, "centre_eV": -3.0, "lower_mark_eV": null, "upper_mark_eV": -0.6}, "La 4f": {"electrons_per_atom": 0.2, "centre_eV": -2.0, "lower_mark_eV": -5.4, "upper_mark_eV": -0.3}, "Ni 3d": {"electrons_per_atom": 8.9, "centre_eV": -2.28, "lower_mark_eV": -3.9, "upper_mark_eV": -1.2}, "Pd 4d": {"electrons_per_atom": 9.3, "centre_eV": -3.25, "lower_mark_eV": -4.8, "upper_mark_eV": -1.5}, "Sb 5s": {"electrons_per_atom": 1.5, "centre_eV": -10.14, "lower_mark_eV": -10.6, "upper_mark_eV": -6.1}, "Sb 5p": {"electrons_per_atom": 3.5, "centre_eV": -3.5, "lower_mark_eV": -5.3, "upper_mark_eV": -0.7}, "As 4s": {"electrons_per_atom": 1.6, "centre_eV": -11.54, "lower_mark_eV": -12.8, "upper_mark_eV": -6.5}, "As 4p": {"electrons_per_atom": 3.6, "centre_eV": -3.95, "lower_mark_eV": -6.2, "upper_mark_eV": -1.3}}, "states_at_the_fermi_level_per_eV_per_atom": 0.36, "mean_states_per_eV_per_atom_in_ranges_from_the_fermi_level": {"−1.5 to 0 eV": 0.59, "−0.3 to 0 eV": 0.36, "0 to 0.3 eV": 0.44, "0 to 1.5 eV": 0.38}, "shares_at_the_fermi_level_percent": {"Sb 5p": 23, "Ni 3d": 19, "Pd 4d": 17, "La 5d": 17, "As 4p": 11, "La 4f": 5, "As 4s": 2, "Sb 5s": 1, "the rest": 5}, "states_at_the_fermi_level_per_eV_per_atom_of_its_element": {"La 5d": 0.3, "La 4f": 0.092, "Ni 3d": 0.35, "Pd 4d": 0.31, "Sb 5s": 0.023, "Sb 5p": 0.4, "As 4s": 0.027, "As 4p": 0.19}}, "ground_state": {"method": "r²SCAN", "program": "our DFT code", "energy_above_hull_meV_per_atom": 0, "magnetic_order": "none"}, "notes_on_the_results": {"notes": ["Part of La 5d lies far down, among the s bands, which pull its lower mark down to −8.9 eV, so that isn't given as a value.", "Within 1.5 eV of the Fermi level the density of states, per eV and atom and averaged over about 0.1 eV, is highest (0.91) at the lower end of that range. Within 1.5 eV of the Fermi level it is lowest (0.27) at +0.90 eV."]}, "run_times": {"this_property": ["Our DFT code, r²SCAN single point with density of states (10 atoms, 256 k-points, 1,575-point k-mesh for the density of states): 20 s on 16 vCPUs (AMD EPYC)."]}}